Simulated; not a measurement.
{"formula": "Sc2SeS2", "space_group": "Immm", "property": "point defect", "of": {"defect": "F on Se's site"}, "method": {"name": "DD-RSH-CAM supercell at one k-point, with the atoms held where r²SCAN left them after a search in PBEsol, and corrected for its size", "program": "VASP 6.6.1, with our DFT code for the band gap and the permittivities, and pydefect 0.10.1 for the correction", "known_error": "Seventeen donors' levels were 0.19 eV from measured ones on average, but the six deeper than 0.1 eV were 0.4 off and the worst 1.7."}, "notes": ["Charges from +1 to −1 were calculated, in a supercell of 50 atoms whose images lie 10.9 Å apart. There, at one mean-value k-point, away from Γ, VASP relaxed eleven defect structures with PBEsol, and then, with r²SCAN, the best at each charge that the defect held. A relaxation stops, often at its first step in the second functional, once it is predicted to gain under 4 meV more in the first or 8 meV in the second, and that gain is counted. One that runs out of steps may have up to 50 meV left. The size correction (after Kumagai and Oba) uses a static permittivity of 15 to 22 by axis.", "Only the nearest neighbours are listed, so longer bonds may be left out.", "A shallow level's depth isn't the hybrid's own, since the model takes its mass and permittivity from the study in r²SCAN.", "The remaining notes are on the crystal's structure and ground state.", "The gap in r²SCAN is typically 20 to 30% too narrow, by our tests."], "caution": "Some of these results are doubtful; see the notes after them.", "values": {"host_band_gap_eV": 2.45, "stable_charges": [1, 0], "transition_levels": [{"charges": "+1/0", "above_valence_band_eV": 2.43, "below_conduction_band_eV": 0.02, "kind": "shallow donor"}]}, "structure": {"cell": {"a": 3.765, "b": 5.112, "c": 11.86}, "sites": [["Sc", "4i", 0, 0, 0.1631], ["Se", "2b", 0, 0.5, 0.5], ["S", "4j", 0.5, 0, 0.3098]], "relaxed_in": "r²SCAN", "starting_structure": "a calculated one, made by putting other elements into a structure from the Materials Project or the Crystallography Open Database and relaxing it with the learned potential PET-OMat"}, "ground_state": {"method": "r²SCAN", "program": "our DFT code", "energy_above_hull_meV_per_atom": 13, "magnetic_order": "none"}, "notes_on_the_results": {"notes": ["VASP then ran DD-RSH-CAM on two of the defect's structures and on the perfect cell, with the atoms held. Those are the states that were stable in r²SCAN or might become so, and the hybrid hasn't tested any other charge. The valence-band top is the perfect cell's highest level, moved by r²SCAN's step from its k-point to the true top, and the gap of 2.5 eV is DD-RSH-CAM's by our DFT code. DD-RSH-CAM's share of exact exchange falls from 100% at short range to 13% at long range, which is the inverse of the crystal's electronic permittivity, and is half way between at 0.4 Å.", "As the Fermi level rises through the gap, the defect's charge goes from +1 to 0. (+1/0) is shallow: no deeper state of its electron was found, and a hydrogen-like model with a calculated band mass of 0.5 free-electron masses binds it by roughly 0.021 eV. No negative state was found to be stable in the gap.", "Counting from the valence-band top, the study from r²SCAN's energies, in HSE06's gap of 2.1 eV, has (+1/0) shallow, about 0.021 eV from the conduction-band bottom by a hydrogen-like model.", "At a charge of +1, it has 2 Sc at 2.10 Å, where Se had 4 Sc at 2.70 Å (of which 2 Sc are now 3.56 Å away), and lies 0.8 Å off the site.", "In DD-RSH-CAM some of the charge is in a band at a charge of 0, so that state is left out.", "At a charge of −1 the extra electrons spread widely from each of the search's usual starting structures that settled in PBEsol, whose conduction band lies too low. So four distorted starting structures were relaxed again at a k-point where that band lies 0.20 eV higher. None gave a settled structure with those electrons localised in the gap. A DX centre isn't ruled out.", "These further numbers aren't settled. A state at a charge of 0 isn't counted, since some of the charge is in a band. If it is counted, then by DD-RSH-CAM's own states, at +1 and 0, (+1/0) lies 0.16 eV inside the conduction band. The energy of so spread an electron depends on the cell. At its one k-point, the perfect crystal's lowest empty level lies 0.53 eV above the conduction-band bottom, and the electron gains up to 0.23 eV by exchange with itself."]}, "run_times": {"this_property": ["Our DFT code, r²SCAN DFPT permittivity and Born charges with their ground state (5 atoms, 144 k-points, further k-points of its own for the field's response): 41 s on 4 vCPUs (AMD EPYC).", "Our DFT code, RPA@r²SCAN dielectric matrix at one q-point with its ground state (5 atoms, 9 k-points, 1,025 empty bands, 150 eV screening cutoff): 12 s on 16 vCPUs (AMD EPYC).", "Our DFT code, DD-RSH-CAM single point (5 atoms, 72 k-points): 23 s on 16 vCPUs (AMD EPYC).", "Our DFT code, DD-RSH-CAM's screened stand-in single point with band energies (5 atoms, 72 k-points, bands at 3 k-points): 28 s on 16 vCPUs (AMD EPYC).", "Our DFT code, r²SCAN single point (5 atoms, 72 k-points): 5 s on 4 vCPUs (AMD EPYC).", "Our DFT code, HSE06 single point with band energies (5 atoms, 72 k-points, bands at 3 k-points): 80 s on 16 vCPUs (AMD EPYC).", "Our DFT code, r²SCAN single point with band energies (5 atoms, 243 k-points, bands at 4 k-points): 9 s on 4 vCPUs (AMD EPYC).", "Our DFT code, r²SCAN DFPT Γ-point phonons, permittivity and Born charges with their ground state (5 atoms, 144 k-points, further k-points of its own for the field's response): 17 s on 16 vCPUs (AMD EPYC).", "pydefect, finite-size charge corrections, 10 runs: 2 to 3 s each on 4 vCPUs, summing to 24 s.", "Its runs, timed or not, include those on the perfect crystal, and the semilocal search for the defect's structures."]}}